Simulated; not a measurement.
{"formula": "AgAu2Sn4", "space_group": "R-3m", "property": "relaxed structure and formation energy", "method": {"name": "r²SCAN", "program": "dft", "known_error": "On alloys and other crystals with few anions or none in our tests, it missed measured formation enthalpies by 0.05 eV per atom and volumes by 1.5% on average. Its competing phases and elements may have used any of our builds. Put on one zero, their energies agreed within 0.13 meV per atom in nine of ten, but about one magnetic run in fifty ended in another state."}, "notes": ["The values with spin–orbit coupling rest on a further run, with no atom moved. All the others leave it out.", "The hull is built from a list of measured and predicted phases of these elements, in the same method. Most of those were relaxed by a learned potential and then loosely by DFT, which in a few left the potential's cell as it was.", "In our tests the cohesive energies of 22 transition metals missed by 0.4 eV per atom on average, and a compound carries its elements' errors in proportion.", "The states at the Fermi level are averaged over about 0.1 eV.", "A label such as Sn1 counts that element's sites, in the structure's order.", "The formation energy is relative to fcc Ag, fcc Au and grey Sn.", "r²SCAN puts grey tin, the reference for Sn, about 0.1 eV per atom too far below white tin, the metal (against the real difference in Mehl et al., arXiv:2010.07168). So a metal's formation energy can be about 0.1 eV too high for each Sn atom, as our fit to measured intermetallics also finds, with a wide scatter. That changes its energy above the hull only where elemental Sn is a competing phase."], "values": {"formation_energy_eV_per_atom": -0.04, "energy_above_hull_meV_per_atom": 42, "cohesive_energy_eV_per_atom": 3.29, "band_gap_eV": 0.0, "states_at_fermi_level_per_eV_per_atom": 0.36, "unenhanced_sommerfeld_coefficient_mJ_per_K2_per_mol_of_atoms": 0.86, "density_g_per_cm3": 9.64, "volume_Å3_per_atom": 24.02, "magnetic_order": "none", "formation_energy_with_spin_orbit_eV_per_atom": -0.049, "band_gap_with_spin_orbit_eV": 0.0, "states_at_fermi_level_with_spin_orbit_per_eV_per_atom": 0.36, "dimensions_of_bonding": 3, "is_polar": false, "nearest_neighbours_Å": {"Au–Sn": 2.77, "Ag–Au": 2.8, "Ag–Sn": 2.96}, "neighbours": {"Ag": "2 Au at 2.80 Å and 6 Sn at 2.96 Å", "Au": "7 Sn (3 at 2.77, 1 at 2.91 and 3 at 2.99 Å) and 1 Ag at 2.80 Å", "Sn1": "4 Au (3 at 2.77 and 1 at 2.91 Å) and 6 Sn (3 at 3.30 and 3 at 3.51 Å)", "Sn2": "3 Ag at 2.96 Å, 3 Au at 2.99 Å and 3 Sn at 3.51 Å"}, "lowest_mixture_of_other_formulas": [{"formula": "Au2Sn3", "space_group": "Pnma", "share_of_atoms": 0.714, "formation_energy_eV_per_atom": -0.115, "structure_is_from": "our own calculations"}, {"formula": "Ag", "share_of_atoms": 0.143}, {"formula": "Sn", "share_of_atoms": 0.143}], "energy_above_that_mixture_meV_per_atom": 42}, "structure": {"cell": {"a": 4.543, "c": 28.229}, "sites": [["Ag", "3a", 0, 0, 0], ["Au", "6c", 0, 0, 0.0991], ["Sn", "6c", 0, 0, 0.2023], ["Sn", "6c", 0, 0, 0.3819]], "relaxed_in": "r²SCAN", "before_relaxation": {"source": "a calculated one from the Alexandria database", "space_group": "C2/m", "cell": {"a": 7.979, "b": 4.588, "c": 9.862, "beta": 106.34}, "sites": [["Ag", "2a", 0, 0, 0], ["Au", "4i", 0.0985, 0, 0.2978], ["Sn", "4i", 0.2022, 0, 0.6071], ["Sn", "4i", 0.3805, 0, 0.1415]]}}, "notes_on_the_results": {"notes": ["DFT reaches this structure both by itself and after a learned potential has taken the relaxation's first steps. No distortion of lower symmetry was looked for, except any that an order of spins or orbitals brings, so the crystal may be unstable against one.", "The crystal's relaxation began in space group C2/m with 7 atoms in the primitive cell, and ended within 0.03 Å of the higher symmetry of space group R-3m.", "Another structure of this formula, one from Alexandria in space group C2/m, lies 2 meV per atom below the crystal, which counts as a tie, and has nearly the same volume.", "No lower state came from starting with parallel spins."]}, "run_times": {"relaxation_and_ground_state": ["The learned potential PET-MAD, first guess at the structure, which DFT may not use (7 atoms): 17 s on 4 vCPUs (AMD EPYC).", "r²SCAN single point, 5 runs (7 atoms): from 6 s (192 k-points, light settings) to 9 s (192 k-points, spin-polarised, light settings) on 4 vCPUs (AMD EPYC), summing to 42 s.", "r²SCAN relaxation, 3 runs (7 atoms): from 15 s (240 k-points, 8 steps) to 24 s (605 k-points, 6 steps) on 16 vCPUs (AMD EPYC), summing to 55 s.", "r²SCAN relaxation (7 atoms, 100 k-points, 6 steps): 9 s on 4 vCPUs (AMD EPYC).", "r²SCAN single point with band energies (7 atoms, 288 k-points, bands at 346 k-points): 15 s on 16 vCPUs (AMD EPYC).", "r²SCAN single point with density of states (7 atoms, 120 k-points, 960-point k-mesh for the density of states): 13 s on 16 vCPUs (AMD EPYC).", "r²SCAN+SOC single point with density of states (7 atoms, 120 k-points, 960-point k-mesh for the density of states): 18 s on 16 vCPUs (AMD EPYC).", "Together these used 31 vCPU-minutes."]}}